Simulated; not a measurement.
{"formula": "Dy2OS2", "space_group": "P2_1/c", "property": "point defect", "of": {"defect": "V on Dy's site", "site": ["Dy", "4e", 0.0763, 0.1434, 0.3218]}, "method": {"name": "HSE06 supercell at one k-point, with the atoms held where r²SCAN left them after a search in PBEsol, and corrected for its size", "program": "VASP 6.6.1, with our DFT code for the band gap and the permittivities, and pydefect 0.10.1 for the correction", "known_error": "Twelve levels of V to Ni in five semiconductors, none an oxide or halide, lay 0.2 eV too near the valence band on average and up to 0.75."}, "notes": ["Where V has a partly filled d or f shell, its levels are less sure, since its structures and spins come from semilocal functionals, and a hybrid too can misplace such a shell.", "Only the nearest neighbours are listed, so longer bonds may be left out.", "The remaining notes are on the crystal's structure and ground state.", "Dy is calculated as trivalent, with its 4f electrons held in the core, so their moment and levels are left out. Its PAW file is pslibrary's, regenerated with an added f projector that was set by agreement with VASP.", "The gap in r²SCAN is usually too narrow, but the 4f levels that are left out, above all Pr's and Tb's, can really lie inside a wide gap, and make the real one narrower still."], "caution": "Some of these results are doubtful; see the notes after them.", "structure": {"cell": {"a": 8.256, "b": 6.879, "c": 6.849, "beta": 99.44}, "sites": [["Dy", "4e", 0.0763, 0.1434, 0.3218], ["Dy", "4e", 0.3613, 0.5539, 0.2497], ["O", "4e", 0.1166, 0.0871, 0.6498], ["S", "4e", 0.1801, 0.6344, 0.5754], ["S", "4e", 0.4236, 0.2229, 0.4697]], "relaxed_in": "r²SCAN", "starting_structure": "a measured one from the Crystallography Open Database"}, "values": {"host_band_gap_eV": 3.54, "stable_charges": [1, 0, -1], "transition_levels": [{"charges": "+1/0", "above_valence_band_eV": 0.6, "below_conduction_band_eV": 2.94}, {"charges": "0/-1", "above_valence_band_eV": 1.96, "below_conduction_band_eV": 1.59}]}, "ground_state": {"method": "r²SCAN", "program": "our DFT code", "energy_above_hull_meV_per_atom": 9, "magnetic_order_without_4f_moments": "none"}, "notes_on_the_results": {"notes": ["Charges from +2 to −4 were calculated, in a supercell of 60 atoms whose images lie 9.7 Å apart. There, at one mean-value k-point, away from Γ, VASP relaxed 39 defect structures with PBEsol, and then, with r²SCAN, the best at each charge that the defect held. A relaxation stops, often at its first step in the second functional, once it is predicted to gain under 4 meV more in the first or 8 meV in the second, and that gain is counted. One that runs out of steps may have up to 50 meV left. The size correction (after Kumagai and Oba) uses a static permittivity of 15.8 to 16.8 by axis. Of two sites it is on the one that is lowest at a charge of +2, by 0.09 eV in PBEsol. Its other charges were started only there, and on another site its levels may differ.", "VASP then ran HSE06 on six of the defect's structures and on the perfect cell, with the atoms held. Those are the states that were stable in r²SCAN or might become so, with any other spin that lay lowest in PBEsol but that neither of the two could hold, and the hybrid hasn't tested any other charge. The valence-band top is the perfect cell's highest level, moved by r²SCAN's step from its k-point to the true top, and the gap of 3.5 eV is HSE06's by our DFT code. The 4f electrons of Dy are held in the core, so any band edge, level or trapping that they would bring is left out.", "As the Fermi level rises through the gap, the defect's charge goes from +1 to 0, then −1. (+1/0) lies 0.60 eV above the valence-band top and 2.94 eV below the conduction-band bottom. (0/−1) lies 1.96 eV above the valence-band top and 1.59 eV below the conduction-band bottom.", "Counting from the valence-band top, the study from r²SCAN's energies, in the same gap, has (+2/+1) at 0.34 eV; (+1/0) at 0.99 eV; (0/−1) at 2.11 eV.", "At a charge of +1, with one unpaired electron and 91% of the atoms' spin on one V, it has 3 O at 1.87 to 1.93 Å and 2 S at 2.50 Å, where Dy had 3 O at 2.25 to 2.28 Å and 3 S at 2.78 to 2.93 Å (of which 1 S is now 3.39 Å away), and lies 0.3 Å off the site. At a charge of 0, with two unpaired electrons and 96% of the atoms' spin on one V, it has 3 O at 2.00 to 2.06 Å and 2 S at 2.55 to 2.59 Å, where Dy had 3 O at 2.25 to 2.28 Å and 3 S at 2.78 to 2.93 Å (of which 1 S is now 3.19 Å away). At a charge of −1, with three unpaired electrons and 96% of the atoms' spin on one V, it has 3 O at 2.11 to 2.35 Å and 3 S at 2.56 to 2.75 Å, where Dy had 3 O at 2.25 to 2.28 Å and 3 S at 2.78 to 2.93 Å (of which 1 S is now 3.57 Å away), and lies 0.4 Å off the site.", "In HSE06 some of the charge is in a band at a charge of −2 and −4, so those are left out.", "At a charge of +2, HSE06 leaves a force of 0.9 eV/Å, net of any in the perfect cell, on an atom of a localised state that misses being stable by 0.22 eV, so that state might gain up to some tenths of an eV by relaxing.", "HSE06 often makes so wide a gap too narrow, by a few tenths of an eV or, in the widest, by over 2 eV, so levels may lie further from one edge or both than is given, and one just inside the true gap may be missed."]}, "run_times": {"this_property": ["Our DFT code, r²SCAN single point (20 atoms, 30 k-points): 12 s on 4 vCPUs (AMD EPYC).", "Our DFT code, HSE06 single point with band energies (20 atoms, 30 k-points, bands at 1 k-point): 2.5 min on 16 vCPUs (AMD EPYC).", "Our DFT code, r²SCAN single point with band energies (20 atoms, 54 k-points, bands at 4 k-points): 19 s on 4 vCPUs (AMD EPYC).", "Our DFT code, r²SCAN DFPT Γ-point phonons, permittivity and Born charges with their ground state (20 atoms, 30 k-points, 288-point k-mesh for the field's response in a reduced basis): 11 min on 16 vCPUs (AMD EPYC).", "pydefect, finite-size charge corrections, 44 runs: 2 to 3 s each on 4 vCPUs, summing to 1.7 min.", "Its runs, timed or not, include those on the perfect crystal, and the semilocal search for the defect's structures."]}}